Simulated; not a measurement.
{"formula": "Cs6IBr5", "space_group": "C2/m", "property": "orbital make-up of the electronic states", "method": {"name": "r²SCAN+rVV10, with Löwdin's projections of the states", "program": "our DFT code", "known_error": "In our tests on 61 crystals, our DFT code and VASP agreed within 0.05 eV on a centre and 1 point on a share nine times in ten, but another choice of orbitals often changes a share by 10 to 60% of itself, and typically moves a centre by 0.1 eV, or by 0.3 for an early metal's d and 0.7 for a metal's p."}, "notes": ["Our DFT code projects the states on free atoms' orbitals, made orthogonal by Löwdin's method, and our own script averages over energy, so counts and shares are approximate.", "A shell's centre is the mean energy of the middle 80% of its filled states, over all its element's atoms, and its marks are the means around their 10% and 90% points. Its count includes its share of the bonds, so a formally empty shell has one too.", "Energies are from the valence-band top, and states are counted down to −17 eV. A shell may have gaps between its marks, so its centre is a mean and needn't be a level. Weight in a distant band can pull a mark far out, and the centre too.", "The shares of the highest filled and the lowest empty state are means over any states that are degenerate with them. Those within 0.3 eV can differ, since a flatter band nearby can outweigh that state.", "The empty d shell of Cs isn't projected on, so the other atoms' shares take in part of that weight.", "These states are calculated without spin–orbit coupling, which would split Br 4p, Cs 5p and I 5p.", "The remaining notes are on the crystal's structure and ground state.", "The gap of a halide in r²SCAN+rVV10 is typically 25 to 35% too narrow, by our tests.", "With spin–orbit coupling a gap in r²SCAN+rVV10 is usually too narrow, so it needn't be nearer the real one than the gap without."], "caution": "Some of these results are doubtful; see the notes after them.", "structure": {"cell": {"a": 8.941, "b": 15.484, "c": 8.937, "beta": 109.53}, "sites": [["Cs", "4i", 0.2601, 0, 0.7457], ["Cs", "8j", 0.2418, 0.3276, 0.7434], ["I", "2a", 0, 0, 0], ["Br", "2d", 0, 0.5, 0.5], ["Br", "4g", 0, 0.3323, 0], ["Br", "4h", 0, 0.1622, 0.5]], "relaxed_in": "r²SCAN+rVV10", "starting_structure": "a calculated one from the Alexandria database"}, "values": {"filled_shells": {"Cs 5p": {"electrons_per_atom": 6.0, "centre_eV": -6.54, "lower_mark_eV": -6.7, "upper_mark_eV": -6.4}, "I 5p": {"electrons_per_atom": 5.8, "centre_eV": -0.1, "lower_mark_eV": -0.5, "upper_mark_eV": 0.0}, "Br 4p": {"electrons_per_atom": 5.8, "centre_eV": -0.54, "lower_mark_eV": -0.8, "upper_mark_eV": -0.4}}, "shares_within_0.3_eV_of_the_valence_band_top_percent": {"I 5p": 82, "Br 4p": 14, "the rest": 4}, "shares_within_0.3_eV_of_the_conduction_band_bottom_percent": {"Br 4p": 1, "the rest": 98}, "shares_of_the_highest_filled_state_percent": {"I 5p": 77, "Br 4p": 19, "the rest": 3}, "shares_of_the_lowest_empty_state_percent": {"the rest": 100}}, "ground_state": {"method": "r²SCAN+rVV10", "program": "our DFT code", "energy_above_hull_meV_per_atom": 46, "magnetic_order": "none"}, "notes_on_the_results": {"notes": ["The highest energy at which Cs 5p holds most of the states is −6.38 eV, and the next band begins 5.40 eV above that.", "The rest of the states lies in shells that aren't named, such as most elements' outer s, or in no orbital, as between the atoms. At the conduction-band bottom it is so large that the named shells are a poor description. Most metals' empty p shells aren't projected on, so their neighbours' counts and shares take in part of that weight."]}, "run_times": {"this_property": ["Our DFT code, r²SCAN+rVV10 single point with density of states (12 atoms, 48 k-points, 448-point k-mesh for the density of states): 56 s on 16 vCPUs (Intel Xeon)."]}}